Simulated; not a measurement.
{"formula": "CoSF", "space_group": "P2/m", "property": "surface energy and band edges", "of": {"face": "(0 0 1)", "terminations": ["S, with Co at 0.66 Å beneath it as cut", "F, with Co at 0.77 Å beneath it as cut"]}, "method": {"name": "r²SCAN on a slab, with HSE06 for the band edges that are marked so", "program": "dft", "known_error": "Magnets with a gap are untested, and on ten faces of other crystals ionisation energies were on average 0.8 eV too low in r²SCAN and 0.4 eV off in HSE06, and up to 1.7 and 1.1 too low."}, "notes": ["The slab was started in the crystal's magnetic order, and no other was tried at the face.", "The moments are sizes, for each element's outermost atoms, however deep those lie. Each is within a sphere whose radius is about 0.4 of its atom's shortest bond, so a change in that bond at the face changes the value by that alone.", "The cut breaks 7.0 Co–F (2.21 Å) and 7.0 Co–S (2.45 Å) bonds per nm², for the two new faces together.", "The slab's two sides differ, so its energy and stress are their means, and any pair of numbers is in the order of the terminations.", "The slab's atoms weren't shaken in DFT, so any distortion that orders the orbitals at the face may have been missed. In our tests with a U on six faces whose ions have a choice of orbitals, shaking lowered two surface energies, by 12 and 23%.", "The slab is bare and stoichiometric. A learned potential (PET-OMat) chose its cut and starting positions, from which r²SCAN relaxed it, with its middle held. A reconstruction may have been missed.", "The remaining notes are on the crystal's structure and ground state.", "r²SCAN can choose the wrong magnetic order, or give one to a crystal that really has none."], "caution": "The crystal's structure or ground state is in some doubt; see the notes after the results.", "values": {"mean_surface_energy_J_per_m2": 0.45, "ionisation_energy_eV": [5.39, 6.29], "electron_affinity_eV": [4.45, 5.35], "ionisation_energy_hse06_eV": [5.97, 6.98], "electron_affinity_hse06_eV": [3.7, 4.72], "mean_tensile_surface_stress_averaged_over_directions_N_per_m": 0.9, "outer_atoms_move_out_from_slab_middle_A": [{"S": 0.01}, {"F": 0.1}], "moment_within_spheres_of_topmost_atoms_μB": [{"Co": 1.01}, {"Co": 2.5}], "their_moment_within_spheres_in_the_crystal_μB": [{"Co": 1.07}, {"Co": 2.52}]}, "structure": {"cell": {"a": 4.422, "b": 3.245, "c": 5.65, "beta": 96.63}, "sites": [["Co", "1a", 0, 0, 0], ["Co", "1h", 0.5, 0.5, 0.5], ["S", "2m", 0.2066, 0, 0.6168], ["F", "2n", 0.2482, 0.5, 0.138]], "relaxed_in": "r²SCAN", "starting_structure": "a calculated one from the Open Quantum Materials Database", "slab": {"atoms": 36, "thickness_A": 16.8, "surface_cell": {"a": 3.25, "b": 8.84, "gamma": 90.0}}}, "ground_state": {"method": "r²SCAN", "program": "dft", "energy_above_hull_meV_per_atom": 137, "magnetic_order": "antiferromagnetic"}, "notes_on_the_results": {"notes": ["Another cut of this face gives 0.48 J/m².", "The remaining notes are on the crystal's structure and ground state.", "Without a U, the gap in r²SCAN of a compound with moments on an open d shell can be several times too narrow."]}, "run_times": {"this_property": ["The learned potential PET-OMat, first guess at the structure, which DFT may not use (12 atoms): 16 s on 4 vCPUs (Intel Xeon).", "The learned potential PET-OMat, screening and relaxations of candidate slabs, 3 runs (at most 96 atoms): from 50 s (1 face) to 3.7 min (14 faces) on 16 vCPUs, summing to 5.7 min.", "r²SCAN single point, 13 runs (spin-polarised): from 7 s (12 atoms, 216 k-points) to 2.6 min (72 atoms, 16 k-points, cell with vacuum) on 16 vCPUs (AMD EPYC), summing to 10 min.", "r²SCAN single point, 5 runs (spin-polarised): from 16 s (12 atoms, 105 k-points) to 71 s (24 atoms, 15 k-points, cell with vacuum) on 4 vCPUs, summing to 3.6 min.", "r²SCAN relaxation in a fixed cell, 8 runs (spin-polarised, cell with vacuum): from 17 s (24 atoms, 10 k-points, 5 steps) to 1.9 min (72 atoms, 6 k-points, 6 steps) on 16 vCPUs (AMD EPYC), summing to 7.5 min.", "r²SCAN single point with band energies, 4 runs (spin-polarised, cell with vacuum): from 81 s (36 atoms, 36 k-points, bands at 28 k-points) to 3.5 min (72 atoms, 16 k-points, bands at 20 k-points) on 16 vCPUs (AMD EPYC), summing to 8.4 min.", "r²SCAN single point with band energies (12 atoms, 48 k-points, bands at 1 k-point, spin-polarised): 11 s on 4 vCPUs (AMD EPYC).", "HSE06 single point with band energies, 2 runs (12 atoms, 48 k-points, spin-polarised): 21 s (bands at 1 k-point) and 31 s (bands at 5 k-points) on 16 vCPUs (AMD EPYC).", "HSE06 single point, 4 runs (spin-polarised, cell with vacuum): from 86 s (24 atoms, 10 k-points) to 6.3 min (48 atoms, 6 k-points) on 16 vCPUs (AMD EPYC), summing to 15 min.", "Together these used 13 vCPU-hours.", "These runs were for 4 cuts of its faces together."]}}